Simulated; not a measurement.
{"formula": "La2CoSnO6", "space_group": "C2/m", "property": "altermagnetism and spin splitting", "method": {"name": "r²SCAN+U (U = 2.3 eV on Co)", "program": "dft", "known_error": "Its classing of a given order agreed with a second analysis for all 137 antiferromagnets in our tests, so it is as sure as the calculated order and structure."}, "notes": ["The values leave out spin–orbit coupling.", "The remaining notes are on the crystal's structure and ground state.", "In our tests on oxides, the gap in r²SCAN with a U missed measured ones by 0.5 eV on average, and was about as often too wide as too narrow.", "r²SCAN+U can choose the wrong magnetic order, or give one to a crystal that really has none."], "structure": {"cell": {"a": 9.898, "b": 5.653, "c": 5.701, "beta": 124.74}, "sites": [["La", "4i", 0.2515, 0, 0.7672], ["Co", "2a", 0, 0, 0], ["Sn", "2d", 0, 0.5, 0.5], ["O", "4i", 0.2562, 0, 0.3584], ["O", "8j", 0.0586, 0.2506, 0.8058]], "relaxed_in": "r²SCAN+U (U = 2.3 eV on Co)", "starting_structure": "a calculated one from the Alexandria database"}, "values": {"is_altermagnet": false, "largest_spin_moment_within_a_sphere_μB": 2.6}, "ground_state": {"method": "r²SCAN+U", "program": "dft", "energy_above_hull_meV_per_atom": 13, "magnetic_order": "antiferromagnetic"}, "notes_on_the_results": {"notes": ["In the calculated order, spins are opposed in all of the Co–Co pairs at 5.65 Å and in 2/3 at 5.70 Å. The real crystal's pattern can be another.", "It isn't an altermagnet, since a translation takes one spin's atoms to the other's, which makes the two spins' bands the same at every k-point. None of the orders that were searched is one."]}}